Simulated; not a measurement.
{"material": "amorphous Si₆₀K₂₁Ca₁₉ oxide", "nominal_atomic_percent": {"Ca": 7.62, "K": 8.42, "O": 59.92, "Si": 24.05}, "how_its_cells_were_made": "The learned potential PET-MAD-S 1.6 cooled 6 melts of about 99 atoms (starting temperature 3400 to 4200 K) at 75 to 92 K/ps, with its pressure corrected to DFT's, to 45% of their starting temperature, and then to 300 K in a few ps. VASP, in r²SCAN+rVV10 without spin, then relaxed each glass's atoms and volume at 0 K. Springs kept the hot anions from pairing. So fast a quench leaves more disorder than a real glass has, and the composition may really crystallise or unmix.", "cell": "Number 4 of 6. One cell's values scatter about the glass's.", "atoms_in_the_cell": {"Ca": 7, "K": 10, "O": 60, "Si": 24}, "structure": {"method": "A learned potential's quench, last relaxed in r²SCAN+rVV10 by our DFT code.", "cubic_cell_side_angstrom": 11.449, "positions_angstrom": {"Ca": [[2.49, 1.32, 8.07], [5.11, 8.99, 3.98], [0.87, 7.08, 10.44], [10.88, 11.38, 7.76], [6.12, 0.94, 2.57], [5.33, 3.18, 8.89], [0.63, 10.51, 4.06]], "K": [[3.04, 1.74, 4.58], [9.94, 1.31, 1.51], [7.12, 0.88, 10.9], [8.79, 4.86, 8.73], [8.71, 8.62, 2.43], [8.96, 9.07, 10.03], [5.28, 10.26, 8.64], [0.38, 3.29, 10.43], [8.38, 8.94, 6.01], [6.93, 3.39, 5.96]], "O": [[10.4, 11.22, 5.48], [0.63, 2.88, 5.27], [8.59, 6.81, 0.59], [2.34, 1.07, 11.18], [10.31, 4.39, 6.56], [0.33, 2.39, 7.86], [9.12, 4.23, 0.72], [10.3, 9.23, 7.83], [5.94, 5.22, 4.5], [11.41, 3.61, 2.78], [10.94, 5.7, 4.3], [3.88, 3.22, 10.85], [1.2, 11.29, 9.17], [8.0, 5.02, 2.96], [7.87, 0.32, 4.74], [11.08, 8.56, 0.31], [7.51, 2.54, 8.75], [7.39, 2.6, 1.79], [8.74, 0.13, 8.78], [10.51, 10.29, 2.4], [3.34, 6.08, 7.58], [6.01, 10.09, 5.69], [2.22, 11.26, 6.48], [4.62, 5.55, 10.13], [6.16, 7.73, 1.06], [1.36, 4.68, 6.91], [7.1, 7.5, 3.97], [0.79, 1.16, 3.29], [2.62, 7.48, 1.08], [8.46, 5.7, 5.38], [1.52, 9.67, 1.96], [3.58, 3.33, 7.44], [10.82, 5.98, 1.7], [4.4, 1.14, 9.55], [4.69, 7.22, 5.7], [6.29, 9.9, 11.01], [1.68, 5.64, 2.8], [2.44, 9.78, 11.03], [2.03, 5.15, 10.68], [3.77, 5.13, 1.2], [5.23, 7.58, 8.36], [9.83, 2.03, 4.15], [6.23, 5.12, 8.09], [6.65, 5.06, 0.75], [0.21, 11.13, 0.18], [2.94, 9.57, 4.6], [3.33, 8.88, 7.21], [10.43, 7.1, 6.41], [4.25, 9.44, 1.51], [9.03, 1.69, 6.66], [6.51, 10.13, 2.27], [6.65, 0.77, 7.08], [4.8, 1.14, 0.83], [0.89, 8.98, 6.13], [10.51, 5.71, 10.49], [6.92, 6.73, 10.12], [4.0, 6.66, 3.3], [5.46, 1.15, 4.71], [3.47, 4.87, 5.28], [0.84, 7.47, 8.34]], "Si": [[11.42, 2.37, 3.87], [4.51, 5.95, 4.69], [9.32, 0.9, 5.23], [5.86, 9.4, 0.99], [7.39, 5.97, 4.14], [11.39, 8.2, 7.28], [6.4, 0.17, 5.56], [7.73, 4.13, 1.61], [2.99, 6.23, 2.07], [0.25, 3.51, 6.73], [11.44, 9.82, 1.19], [5.73, 6.21, 9.12], [3.91, 1.56, 11.05], [1.55, 11.16, 10.7], [2.74, 9.12, 1.05], [2.41, 9.7, 6.11], [10.08, 5.74, 5.66], [9.81, 5.71, 0.45], [3.51, 4.79, 11.07], [4.08, 7.46, 7.21], [0.12, 5.22, 2.9], [2.96, 4.69, 6.86], [8.01, 1.26, 7.93], [7.0, 6.59, 0.29]]}}, "density": {"method": "The volume that VASP's r²SCAN+rVV10 gave after the learned potential's quench.", "known_error": "It was 4% from the measured density (root mean square) in 45 oxide glasses and dense films.", "g_per_cm3": 2.55}, "thermal_conductivity": {"method": "Calculated by the harmonic theory of Allen and Feldman, in r²SCAN+rVV10 without spin, by our plane-wave PAW DFT code. That relaxed the cell's atoms again at its volume, to 0.003 eV/Å, and found its force constants by perturbation theory, at 500 eV and Γ. They were interpolated to 4×4×4 wavevectors, with the long-ranged forces of the Born charges. A mode's diffusivity sums its couplings to the others by the heat flux, and we gave that sum's delta function a Gaussian's standard deviation of 1.2 meV, which is four spacings of the lower half of the modes. The modes have Bose–Einstein statistics, and the structure is frozen at every temperature. Anharmonicity, the long free paths of sound waves, any electrons' heat and a film's interfaces are left out.", "known_error": "It usually reads low, and it failed its check on films. For about 55 bulk oxide glasses at room temperature, it gave a median 0.8 of the measured value, and 0.65 to 1.1 for eight in ten. About a quarter of those were measured as diffusivities, which we multiplied by our own heat capacities. For 19 oxide and nitride films the median was 0.8 too, but that range was 0.5 to 1.6, and it predicted the changes between one laboratory's films no better than assuming none. In–Zn and In–Ga–Zn oxides read 0.45 to 0.75, and no oxide of Hf or Zr could be checked. Other temperatures are nearly unchecked, and the cold values can be much lower still, as Si₃N₄'s was at 100 K.", "at_300_k_w_per_m_k": 0.691, "along_x_y_and_z_at_300_k_w_per_m_k": [0.783, 0.65, 0.638], "by_temperature_w_per_m_k": {"100 K": 0.408, "150 K": 0.526, "200 K": 0.601, "250 K": 0.652, "300 K": 0.691, "400 K": 0.743, "500 K": 0.776, "600 K": 0.798}}, "dielectric_response": {"method": "Perturbation theory in r²SCAN+rVV10 by our DFT code, on a shifted 2×2×2 mesh, with the ions' part from the harmonic modes at Γ. One soft mode can dominate that part in a cell.", "known_error": "These weren't themselves checked against measurements. In 356 oxide cells both constants were a median 2% above those of a method in VASP, whose static constant erred by about 25% against measured oxides. That one was 1.6 to 1.8 times too high for five of nine films with much La or Zr, and only 0.4 to 0.6 of the four highest measured constants, those of Nb₂O₅, SrTa₂O₆, LaLuO₃ and a bismuth borate.", "electronic_dielectric_constant": 2.4, "static_dielectric_constant": 6.88, "mean_born_charges_e": {"Ca": 2.29, "K": 1.18, "O": -1.69, "Si": 3.07}}, "run_times": ["r²SCAN+rVV10 relaxation, perturbation theory with a field and Allen–Feldman sums in our DFT code (101 atoms): 513 s on 16 vCPUs (AMD EPYC)."]}